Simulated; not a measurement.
{"formula": "LaNb3O9", "space_group": "P2_1/m", "property": "Seebeck coefficient against doping and temperature", "of": {"carriers": "holes"}, "method": {"name": "Boltzmann equation at a constant relaxation time, on HSE06's bands with spin–orbit coupling, as our own script fitted them to its levels and r²SCAN's", "program": "The DFT code and BoltzTraP2 26.3.1", "known_error": "In our only tests with gaps over 1 eV in r²SCAN, on three oxides and TiCoSb, whose gaps reach 2.2 eV, it fell short of all 14 measured coefficients, typically by a third. Our checks add no k-points between the lines that a note describes, so a value can occasionally be off by several times what they show, above all where many bands cross near an edge, as in a supercell."}, "notes": ["Each mass is that of one parabolic band with as many holes and the same conductivity or Seebeck coefficient.", "The values without an axis are for grains of all orientations side by side. In so low a symmetry the axes are the conductivity's principal ones, which are found anew at each doping and temperature.", "While one sign of carrier conducts, the coefficient depends on how the relaxation time changes with energy, and not on its length. The second set of values has scattering in proportion to the density of states, which in doped crystals missed measurements by more, nearly always falling short, and sometimes had the wrong sign.", "Doping only moves the Fermi level in the static crystal's bands, which is crude at 10²¹ per cm³. Phonon drag and polarons are left out, and whether the crystal can be so doped or so heated isn't calculated.", "The remaining notes are on the crystal's structure and ground state.", "In a wide-gap oxide of Ti, V, Nb, Ta, Mo or W, the gap in r²SCAN is typically 0 to 15% below the measured edge of absorption, by our tests."], "caution": "Some of these results are doubtful; see the notes after them.", "values": {"net_doping_per_cm3": [1e+18, 1e+19, 1e+20, 1e+21], "seebeck_coefficient_microvolt_per_K": {"300 K": [789, 591, 392, 195], "600 K": [851, 653, 454, 257], "900 K": [885, 686, 488, 290]}, "seebeck_coefficient_with_scattering_by_density_of_states_microvolt_per_K": {"300 K": [782, 584, 385, 189], "600 K": [849, 650, 452, 255], "900 K": [887, 688, 490, 292]}, "seebeck_coefficient_by_axis_microvolt_per_K": {"best conducting": {"300 K": [804, 605, 407, 207], "600 K": [859, 660, 462, 264], "900 K": [890, 691, 493, 294]}, "second": {"300 K": [764, 566, 367, 170], "600 K": [832, 634, 436, 241], "900 K": [878, 680, 482, 286]}, "third": {"300 K": [778, 579, 381, 184], "600 K": [844, 646, 447, 249], "900 K": [872, 673, 474, 275]}}, "conductivity_over_relaxation_time_1e18_per_ohm_m_s": {"300 K": [0.0051, 0.051, 0.51, 4.8], "600 K": [0.0039, 0.039, 0.39, 3.7], "900 K": [0.0033, 0.033, 0.33, 3.2]}, "conductivity_over_relaxation_time_by_axis_1e18_per_ohm_m_s": {"best conducting": {"300 K": [0.009, 0.09, 0.89, 8.7], "600 K": [0.0074, 0.074, 0.74, 7.2], "900 K": [0.0064, 0.064, 0.64, 6.3]}, "second": {"300 K": [0.004, 0.039, 0.39, 3.4], "600 K": [0.0025, 0.025, 0.25, 2.3], "900 K": [0.002, 0.02, 0.2, 1.9]}, "third": {"300 K": [0.0025, 0.025, 0.25, 2.2], "600 K": [0.0018, 0.018, 0.18, 1.7], "900 K": [0.0014, 0.014, 0.14, 1.4]}}, "fermi_level_below_the_valence_band_top_eV": {"300 K": [-0.19, -0.13, -0.07, 0.0], "600 K": [-0.42, -0.3, -0.18, -0.06], "900 K": [-0.67, -0.49, -0.31, -0.12]}, "conductivity_mass_in_electron_masses": {"300 K": [5.5, 5.5, 5.5, 5.9], "600 K": [7.2, 7.2, 7.3, 7.5], "900 K": [8.6, 8.6, 8.6, 8.8]}, "seebeck_mass_in_electron_masses": {"300 K": [9.9, 9.9, 9.8, 9.2], "600 K": [8.0, 8.0, 7.9, 7.7], "900 K": [6.9, 6.9, 6.9, 6.7]}, "highest_power_factor_over_relaxation_time_1e10_W_per_m_K2_s": {"300 K": 18, "600 K": 25, "900 K": 27}, "doping_at_that_power_factor_per_cm3": {"300 K": 1e+21, "600 K": 1e+21, "900 K": 1e+21}, "seebeck_coefficient_at_that_power_factor_microvolt_per_K": {"300 K": 195, "600 K": 257, "900 K": 290}, "gap_of_these_bands_eV": 4.02}, "structure": {"cell": {"a": 5.479, "b": 7.592, "c": 8.216, "beta": 91.99}, "sites": [["La", "2e", 0.033, 0.25, 0.4358], ["Nb", "2a", 0, 0, 0], ["Nb", "4f", 0.4774, 0.0079, 0.7014], ["O", "2e", 0.08, 0.25, 0.9868], ["O", "2e", 0.3599, 0.25, 0.6636], ["O", "2e", 0.4487, 0.25, 0.3105], ["O", "4f", 0.157, 0.5511, 0.7879], ["O", "4f", 0.2692, 0.5357, 0.4658], ["O", "4f", 0.3156, 0.5468, 0.1219]], "relaxed_in": "r²SCAN", "starting_structure": "a calculated one from the Alexandria database"}, "ground_state": {"method": "r²SCAN", "program": "dft", "energy_above_hull_meV_per_atom": 0, "magnetic_order": "none"}, "notes_on_the_results": {"notes": ["The holes are so heavy that they may hop rather than move in bands, which the calculation assumes.", "The bands are r²SCAN's, corrected by a fit to HSE06's own levels at 36 k-points. Near the edges the fit misses a point that is left out of it by about 4 meV, on average.", "The bands have a gap of 4.02 eV, against a gap of 3.07 eV in r²SCAN with spin–orbit coupling. HSE06 places f bands only roughly, so these results would be unreliable if the narrow f bands of La lay near a band edge, which this calculation doesn't tell.", "Within 0.3 eV of their top, the valence bands have maxima at a point near k = (0.22, 0.31, −0.23) (one valley), at Γ (one valley, 0.06 eV lower), at the zone-boundary point k = (0, 0.5, 0) (one valley, 0.12 eV lower), at a point near k = (0.39, 0.08, 0.4) (2 valleys, 0.14 eV lower) and further off at other points. Here k is in the reciprocal axes of the conventional cell. Valleys with a barrier of under 15 meV between them count as one. Where two bands cross, the interpolation can make the crossing look like a valley.", "The sums count the calculated bands' states within 1.2 eV of the band edges, with BoltzTraP2's limit on the Fermi function's argument (fd._FD_XMAX) set to 60. For the second set, our script finds the mean squared velocity at each energy in bins of 0.005 meV, on up to eight randomly shifted k-meshes.", "BoltzTraP2 interpolated the bands from 1,839 k-points that symmetry leaves distinct, and misses further points near the edges by about 1 meV. The crystal's lattice planes lie up to 8.2 Å apart, so each k-point near a band edge was put on a line of 16 across the zone, at right angles to those planes. As a check, the sums were repeated with lines of half as many, and with a Fourier series that is smoother from one line to the next, each time with other random shifts. That changes the given tables of Seebeck coefficients and conductivities by 5% or less, with a coefficient's size taken as at least 86 μV/K and at most 500.", "The highest power factor is sought among the dopings of 10¹⁷ to 10²¹ per cm³ that give the coefficient the carriers' own sign, and leave the Fermi level within 0.5 eV of the gap. At 300, 600 and 900 K it is still rising at one of those limits."]}, "run_times": {"this_property": ["r²SCAN+SOC single point with band energies, 9 runs (26 atoms, 24 k-points): from 18 s (bands at 6 k-points) to 60 s (bands at 68 k-points) on 16 vCPUs (AMD EPYC), summing to 6.5 min.", "Gaussian-process model of a hybrid's correction to the bands, 3 runs: 2 to 4 s each on 4 vCPUs (AMD EPYC), summing to 9 s.", "HSE06+SOC single point with band energies, 4 runs (26 atoms, 12 k-points, light settings): from 66 s (bands at 6 k-points) to 87 s (bands at 9 k-points) on 32 vCPUs (AMD EPYC), summing to 5.0 min.", "r²SCAN+SOC single point with band energies, 21 runs (26 atoms, 24 k-points): from 61 s to 4.3 min (both of those: bands at 71 k-points) on 16 vCPUs (Intel Xeon), summing to 49 min.", "BoltzTraP2, band interpolation and Boltzmann transport, 3 runs (26 atoms, 24 bands): from 22 s (925 irreducible k-points) to 41 s (1,839 irreducible k-points) on 4 vCPUs, summing to 1.7 min.", "BoltzTraP2, band interpolation and search for valleys (26 atoms, 24 bands, 346 irreducible k-points): 3 s on 4 vCPUs (Intel Xeon).", "Together these used 18 vCPU-hours."]}}